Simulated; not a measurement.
{"material": "amorphous Sn₆₇Ga₁₉Zn₁₄ oxide", "nominal_atomic_percent": {"Ga": 6.87, "O": 63.83, "Sn": 24.23, "Zn": 5.06}, "how_its_cells_were_made": "The learned potential PET-MAD-S 1.6 cooled 6 melts of about 99 atoms (starting temperature 3400 to 3600 K) at 74 to 80 K/ps, with its pressure corrected to DFT's, to 45% of their starting temperature, and then to 300 K in a few ps. VASP, in r²SCAN+rVV10 without spin, then relaxed each glass's atoms and volume at 0 K. Springs kept the hot anions from pairing. So fast a quench leaves more disorder than a real glass has, and the composition may really crystallise or unmix.", "cell": "Number 1 of 6. One cell's values scatter about the glass's.", "atoms_in_the_cell": {"Ga": 6, "O": 62, "Sn": 24, "Zn": 5}, "structure": {"method": "A learned potential's quench, last relaxed in r²SCAN+rVV10 by our DFT code.", "cubic_cell_side_angstrom": 10.663, "positions_angstrom": {"Ga": [[1.7, 3.5, 2.89], [7.52, 2.76, 2.04], [7.61, 2.34, 7.0], [6.62, 3.07, 9.79], [4.81, 4.09, 7.32], [9.05, 10.17, 9.93]], "O": [[8.67, 5.63, 10.45], [1.84, 4.38, 6.81], [7.39, 0.08, 9.19], [9.6, 6.9, 1.91], [0.6, 9.2, 1.69], [2.77, 0.15, 2.56], [2.97, 4.7, 4.07], [3.69, 7.33, 10.29], [3.78, 9.84, 5.28], [3.31, 3.8, 9.98], [3.36, 2.8, 2.36], [4.6, 9.9, 10.64], [5.23, 8.71, 7.74], [0.52, 1.97, 2.85], [8.94, 3.9, 2.46], [8.36, 1.5, 3.17], [1.82, 9.18, 10.0], [8.15, 3.23, 5.43], [8.85, 2.84, 8.36], [6.3, 0.96, 6.88], [10.04, 0.76, 0.32], [8.42, 0.17, 5.69], [6.39, 3.37, 8.04], [3.93, 8.31, 2.4], [10.46, 8.64, 6.99], [6.09, 0.18, 2.23], [4.05, 5.63, 1.63], [1.02, 6.59, 10.4], [6.64, 7.38, 9.75], [2.72, 7.15, 5.16], [0.58, 9.49, 4.6], [7.95, 9.53, 0.73], [2.34, 8.11, 7.69], [1.68, 7.02, 2.69], [5.32, 1.1, 4.41], [5.48, 6.34, 4.25], [7.54, 2.04, 0.37], [9.96, 0.3, 8.38], [8.14, 6.29, 4.75], [6.04, 4.57, 0.02], [1.42, 2.25, 8.4], [10.56, 3.91, 10.06], [1.21, 4.59, 1.53], [3.05, 1.98, 5.09], [7.81, 5.64, 7.3], [6.78, 7.07, 1.72], [9.55, 8.38, 9.68], [1.84, 1.53, 0.09], [0.49, 4.1, 4.28], [10.53, 1.9, 5.77], [7.62, 8.23, 6.85], [3.71, 0.19, 8.21], [1.59, 0.17, 6.63], [10.64, 6.81, 4.95], [4.73, 5.82, 7.69], [10.42, 6.19, 7.79], [3.8, 2.55, 7.47], [6.08, 9.16, 4.23], [5.06, 1.95, 10.41], [5.89, 3.4, 2.58], [5.41, 3.84, 5.57], [8.62, 8.83, 3.58]], "Sn": [[7.01, 7.45, 3.62], [1.49, 5.54, 5.32], [10.59, 8.08, 3.26], [4.52, 2.98, 4.03], [3.7, 6.55, 3.39], [10.25, 10.58, 6.39], [9.17, 7.03, 6.41], [4.49, 3.78, 0.98], [7.48, 10.55, 3.91], [8.21, 7.53, 0.37], [3.75, 8.97, 9.07], [10.01, 5.05, 1.13], [0.62, 7.82, 8.8], [4.4, 0.81, 6.33], [1.69, 2.42, 6.47], [10.42, 2.01, 9.45], [6.3, 6.98, 7.85], [2.22, 7.91, 0.93], [1.1, 0.49, 1.58], [3.24, 1.81, 9.38], [2.09, 8.97, 5.88], [4.42, 10.1, 3.25], [9.66, 2.76, 4.14], [6.32, 0.12, 0.23]], "Zn": [[5.34, 6.58, 0.38], [6.9, 9.9, 7.51], [9.18, 4.84, 8.67], [1.74, 4.78, 10.19], [7.03, 4.87, 5.39]]}}, "density": {"method": "The volume that VASP's r²SCAN+rVV10 gave after the learned potential's quench.", "known_error": "It was 4% from the measured density (root mean square) in 45 oxide glasses and dense films.", "g_per_cm3": 6.28}, "thermal_conductivity": {"method": "Calculated by the harmonic theory of Allen and Feldman, in r²SCAN+rVV10 without spin, by our plane-wave PAW DFT code. That relaxed the cell's atoms again at its volume, to 0.003 eV/Å, and found its force constants by perturbation theory, at 500 eV and Γ. They were interpolated to 4×4×4 wavevectors, with the long-ranged forces of the Born charges. A mode's diffusivity sums its couplings to the others by the heat flux, and we gave that sum's delta function a Gaussian's standard deviation of 1.1 meV, which is four spacings of the lower half of the modes. The modes have Bose–Einstein statistics, and the structure is frozen at every temperature. Anharmonicity, the long free paths of sound waves, any electrons' heat and a film's interfaces are left out.", "known_error": "It usually reads low, and it failed its check on films. For about 55 bulk oxide glasses at room temperature, it gave a median 0.8 of the measured value, and 0.65 to 1.1 for eight in ten. About a quarter of those were measured as diffusivities, which we multiplied by our own heat capacities. For 19 oxide and nitride films the median was 0.8 too, but that range was 0.5 to 1.6, and it predicted the changes between one laboratory's films no better than assuming none. In–Zn and In–Ga–Zn oxides read 0.45 to 0.75, and no oxide of Hf or Zr could be checked. Other temperatures are nearly unchecked, and the cold values can be much lower still, as Si₃N₄'s was at 100 K.", "at_300_k_w_per_m_k": 0.804, "along_x_y_and_z_at_300_k_w_per_m_k": [0.84, 0.772, 0.799], "by_temperature_w_per_m_k": {"100 K": 0.434, "150 K": 0.58, "200 K": 0.681, "250 K": 0.753, "300 K": 0.804, "400 K": 0.866, "500 K": 0.901, "600 K": 0.922}}, "dielectric_response": {"method": "Perturbation theory in r²SCAN+rVV10 by our DFT code, on a shifted 2×2×2 mesh, with the ions' part from the harmonic modes at Γ. One soft mode can dominate that part in a cell.", "known_error": "These weren't themselves checked against measurements. In 356 oxide cells both constants were a median 2% above those of a method in VASP, whose static constant erred by about 25% against measured oxides. That one was 1.6 to 1.8 times too high for five of nine films with much La or Zr, and only 0.4 to 0.6 of the four highest measured constants, those of Nb₂O₅, SrTa₂O₆, LaLuO₃ and a bismuth borate.", "electronic_dielectric_constant": 4.17, "static_dielectric_constant": 14.1, "mean_born_charges_e": {"Ga": 3.0, "O": -2.05, "Sn": 4.08, "Zn": 2.24}}, "run_times": ["r²SCAN+rVV10 relaxation, perturbation theory with a field and Allen–Feldman sums in our DFT code (97 atoms): 668 s on 16 vCPUs (AMD EPYC)."]}